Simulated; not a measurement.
{"formula": "Sr2HfSnO6", "space_group": "Fm-3m", "property": "spin–orbit splittings at the band edges", "method": {"name": "r²SCAN with spin–orbit coupling", "program": "dft", "known_error": "In our tests on 11 semiconductors with no atom heavier than tellurium, r²SCAN's split-off energies were typically 5% under the measured ones (in Carrier and Wei, arXiv:cond-mat/0403409), while its gaps are usually too narrow, and its spin splittings have had only one test against measurement (Sakano et al., arXiv:1205.3005)."}, "notes": ["The bands, and so the gap, were made self-consistent with spin–orbit coupling, with no atom moved.", "The crystal has an inversion, which with time reversal keeps every level twofold, so no band's spins are split.", "The remaining notes are on the crystal's structure and ground state.", "The gap in r²SCAN is typically 20 to 30% too narrow, by our tests."], "structure": {"cell": {"a": 8.175}, "sites": [["Sr", "8c", 0.25, 0.25, 0.25], ["Hf", "4a", 0, 0, 0], ["Sn", "4b", 0.5, 0.5, 0.5], ["O", "24e", 0.251, 0, 0]], "relaxed_in": "r²SCAN", "starting_structure": "a calculated one from the Alexandria database"}, "values": {"r²SCAN_gap_without_the_coupling_eV": 4.86, "r²SCAN_gap_with_the_coupling_eV": 4.86, "valence_top_at": "Γ", "conduction_bottom_at": "Γ", "valence_split_off_energy_eV": 0.018, "valence_spin_splitting_meV": 0, "valence_spin_splitting_coefficient_α_eV_Å": 0, "conduction_spin_splitting_meV": 0, "conduction_spin_splitting_coefficient_α_eV_Å": 0}, "ground_state": {"method": "r²SCAN", "program": "dft", "energy_above_hull_meV_per_atom": 29, "magnetic_order": "none"}, "notes_on_the_results": {"notes": ["Without the coupling, the valence edge at Γ is a threefold level. With it, the edge there is fourfold, counting spins, and a twofold level lies 18 meV lower, which is the split-off energy.", "Without the coupling, the conduction edge isn't a threefold level that lies clear of the other bands, so it gets no split-off energy.", "The remaining notes are on the crystal's structure and ground state.", "The crystal lies 29 meV per atom above another structure of this formula, one from Alexandria in space group P2_1/c."]}, "run_times": {"this_property": ["r²SCAN+SOC single point with band energies (10 atoms, 4×4×4 k-mesh, with a search for the band edges over many further k-points): 6 s on 16 vCPUs (AMD EPYC)."]}}